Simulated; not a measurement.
{"formula": "Ba3Mg2Au4", "space_group": "C2/m", "property": "orbital make-up of the electronic states", "method": {"name": "r²SCAN, with Löwdin's projections of the states", "program": "our DFT code", "known_error": "In our tests on 61 crystals, our DFT code and VASP agreed within 0.05 eV on a centre and 1 point on a share nine times in ten, but another choice of orbitals often changes a share by 10 to 60% of itself, and typically moves a centre by 0.1 eV, or by 0.3 for an early metal's d and 0.7 for a metal's p."}, "notes": ["Our DFT code projects the states on free atoms' orbitals, made orthogonal by Löwdin's method, and our own script averages over energy, so counts and shares are approximate.", "A shell's centre is the mean energy of the middle 80% of its filled states, over all its element's atoms, and its marks are the means around their 10% and 90% points. Its count includes its share of the bonds, so a formally empty shell has one too.", "Energies are from the Fermi level, and states are counted down to −12 eV, or −17 for Ba 5p. A shell may have gaps between its marks, so its centre is a mean and needn't be a level. Weight in a distant band can pull a mark far out, and the centre too.", "Densities of states are of both spins, and are converged to about 5%, except beside narrow peaks and in dips. Those at the Fermi level are averaged over about 0.1 eV, so beside a steep edge they take in its tail.", "The empty d shell of Ba is projected on for the shares, and not for the counts.", "The d shell of Ba is wide enough to take in part of the neighbours' states, so its weight at the Fermi level can be too high.", "These states are calculated without spin–orbit coupling, which would split Au 5d and Ba 5p."], "caution": "Some of these results are doubtful; see the notes after them.", "structure": {"cell": {"a": 12.99, "b": 4.65, "c": 9.555, "beta": 114.09}, "sites": [["Ba", "2a", 0, 0, 0], ["Ba", "4i", 0.3783, 0, 0.3002], ["Mg", "4i", 0.3169, 0, 0.647], ["Au", "4i", 0.0977, 0, 0.4137], ["Au", "4i", 0.2866, 0, 0.9222]], "relaxed_in": "r²SCAN", "starting_structure": "a calculated one from the Alexandria database"}, "values": {"filled_shells": {"Ba 5p": {"electrons_per_atom": 6.0, "centre_eV": -14.16, "lower_mark_eV": -14.4, "upper_mark_eV": -13.9}, "Au 5d": {"electrons_per_atom": 9.8, "centre_eV": -4.71, "lower_mark_eV": -5.2, "upper_mark_eV": -4.1}}, "states_at_the_fermi_level_per_eV_per_atom": 0.68, "mean_states_per_eV_per_atom_in_ranges_from_the_fermi_level": {"−1.5 to 0 eV": 0.38, "−0.3 to 0 eV": 0.53, "0 to 0.3 eV": 0.7, "0 to 1.5 eV": 0.74}, "shares_at_the_fermi_level_percent": {"Ba 5d": 48, "Au 5d": 3, "the rest": 49}, "states_at_the_fermi_level_per_eV_per_atom_of_its_element": {"Ba 5d": 0.96, "Au 5d": 0.05}}, "ground_state": {"method": "r²SCAN", "program": "our DFT code", "energy_above_hull_meV_per_atom": 40, "magnetic_order": "none"}, "notes_on_the_results": {"notes": ["Within 1.5 eV of the Fermi level the density of states, per eV and atom and averaged over about 0.1 eV, is highest (0.96) at +0.90 eV. Within 1.5 eV of the Fermi level it is lowest (0.30) at the lower end of that range.", "The rest of the states lies in shells that aren't named, such as most elements' outer s, or in no orbital, as between the atoms. At the Fermi level it is so large that the named shells are a poor description. Most metals' empty p shells aren't projected on, so their neighbours' counts and shares take in part of that weight."]}, "run_times": {"this_property": ["Our DFT code, r²SCAN single point with density of states, 2 runs (9 atoms, 9×9×9 k-mesh, 16×16×16 k-mesh for the density of states): 2.0 to 2.1 min each on 16 vCPUs (AMD EPYC).", "Of these, the runs added for the analysis of the shells (methods run: r²SCAN) used 32 vCPU-minutes.", "Of these, the runs added for the analysis of the Fermi level (methods run: r²SCAN) used 33 vCPU-minutes.", "A calculation may also rest on runs that weren't added for it."]}}